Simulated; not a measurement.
{"formula": "BaZnV2O7", "space_group": "P2_1/c", "property": "band gap", "method": {"name": "HSE06, without phonons or spin–orbit coupling, but for the values that name the coupling", "program": "dft"}, "notes": ["Coordinates of k are in the reciprocal axes of the conventional cell."], "caution": "The crystal's structure or ground state is in some doubt; see the notes after the results.", "structure": {"cell": {"a": 5.561, "b": 15.182, "c": 8.762, "beta": 122.33}, "sites": [["Ba", "4e", 0.069, 0.2161, 0.353], ["Zn", "4e", 0.0728, 0.5494, 0.867], ["V", "4e", 0.4161, 0.0631, 0.2134], ["V", "4e", 0.4165, 0.6323, 0.6668], ["O", "4e", 0.2185, 0.1421, 0.7099], ["O", "4e", 0.2222, 0.5534, 0.1311], ["O", "4e", 0.2397, 0.053, 0.3216], ["O", "4e", 0.2694, 0.7156, 0.5234], ["O", "4e", 0.2976, 0.6369, 0.808], ["O", "4e", 0.312, 0.5268, 0.5581], ["O", "4e", 0.3495, 0.1616, 0.1201]], "relaxed_in": "r²SCAN", "starting_structure": "a calculated one from the Materials Project"}, "values": {"band_gap_eV": 4.74, "gap_type": "direct", "valence_top_at": "Γ", "conduction_bottom_at": "Γ", "least_direct_gap_eV": 4.74, "band_gap_with_spin_orbit_eV": 4.74}, "ground_state": {"method": "r²SCAN", "program": "dft", "energy_above_hull_meV_per_atom": 0, "band_gap_eV": 3.52, "magnetic_order": "none"}, "notes_on_the_results": {"notes": ["The conduction bands are as low at the zone-boundary point k = (0, 0.5, 0), to within 0.01 eV.", "Spin–orbit coupling doesn't change the gap in r²SCAN on this structure, and so is taken not to change HSE06's.", "The remaining notes are on the crystal's structure and ground state.", "Learned potentials relaxed some other structures of this formula and put them higher, and DFT didn't calculate them, so one may still be lower."], "on_the_method": {"known_error": "In our tests on 35 oxides of early transition metals to which it gave over 4 eV, HSE06's gap was always wider than the measured one, mostly an edge of absorption, by 1.0 eV on average."}}, "run_times": {"this_property": ["HSE06 single point with band energies (44 atoms, 10 k-points, bands at 9 k-points): 97 s on 16 vCPUs (AMD EPYC).", "r²SCAN+SOC single point with band energies (44 atoms, 18 k-points, with a search for the band edges over many further k-points): 66 s on 16 vCPUs (AMD EPYC).", "Together these used 43 vCPU-minutes.", "Of these, the runs added for a study of the band edges with spin–orbit coupling (methods run: r²SCAN+SOC) used 18 vCPU-minutes.", "A calculation may also rest on runs that weren't added for it."]}}